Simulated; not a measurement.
{"formula": "MgRuSbO6", "space_group": "P4_2nm", "property": "lattice thermal conductivity", "of": {"temperature_K": 300}, "method": {"name": "the phonons' Boltzmann equation with three-phonon, four-phonon and isotope scattering but none by spins, and wave-like tunnelling between branches, on forces from r²SCAN", "program": "The DFT code, phono3py 4.13 and FourPhonon 1.3, with our own scripts for the force constants", "known_error": "In our test of r²SCAN near 300 K on 44 crystals that are bonded in three dimensions, it lay typically 13% above single crystals' measured values and 50% above polycrystals', and one in ten was off by a factor of 2. None of those was a metal or a magnet, or held hydrogen."}, "notes": ["The conductivity is a mean over directions, for the perfect lattice as it is at 0 K, whether or not that survives to this temperature.", "The force constants were fitted to the forces in 40 randomly displaced supercells, with Born charges found by perturbation theory with PBEsol+U, on the crystal as relaxed in that, with a U of 3.5 eV on Ru.", "The forces are those of the antiferromagnetic state that was calculated, at 0 K. Heat that the spins carry is left out, and so is their scattering of phonons. That scattering would lower the lattice's part, above all where the spins are disordered. In our test at 300 K, MnF₂, MnO and MnTe, and NiO and Fe₂O₃ with a U, came out at 0.7 to 1.4 times their measured conductivities, but Cr₂O₃ at 3.4 times.", "The strongest bonds set the cubic forces' share, which says little of a loosely held atom.", "The carriers' medians are weighted by the heat that each mode carries, and that of the free path needn't be the product of the other two. These medians follow whichever modes still carry the heat, so more scattering can raise them.", "Branches are counted from the lowest at each wavevector.", "The phonons' mesh has 405 wavevectors, and a listed mode's share of the heat is that of all its equivalent wavevectors together. The modes nearest Γ also stand for the longer waves that the mesh misses, so their shares, and those of the lowest frequencies, depend on the mesh.", "Tunnelling between branches is in the conductivity, and is left out of the shares of the heat and of the medians.", "The grains' walls are taken to scatter every phonon.", "The crystal is taken as perfectly ordered, and any mixing of its elements on one kind of site, as in a solid solution, would usually lower the conductivity, and greatly if their masses differ widely.", "An element's sites are numbered in the order in which the structure lists them.", "The heat capacity and the diffusivity too are the vibrations' alone.", "Wavevectors q are in the reciprocal axes of the conventional cell.", "The values leave out spin–orbit coupling.", "The remaining notes are on the crystal's structure and ground state.", "The magnetic orders were compared without spin–orbit coupling, which is strong on Ru, and can change which is lowest.", "r²SCAN can choose the wrong magnetic order, or give one to a crystal that really has none."], "caution": "The crystal's structure or ground state is in some doubt; see the notes after the results.", "structure": {"cell": {"a": 4.647, "c": 9.152}, "sites": [["Mg", "2a", 0, 0, 0], ["Ru", "2a", 0, 0, 0.3308], ["Sb", "2a", 0, 0, 0.6684], ["O", "4c", 0.1878, 0.1878, 0.4971], ["O", "4c", 0.1969, 0.1969, 0.1738], ["O", "4c", 0.2012, 0.2012, 0.8288]], "relaxed_in": "r²SCAN", "starting_structure": "a calculated one from the Alexandria database"}, "values": {"conductivity_W_per_m_K": 22, "conductivity_by_axis_W_per_m_K": {"a": 20, "b": 20, "c": 25}, "isotopically_pure_conductivity_W_per_m_K": 22, "conductivity_in_100_nm_grains_W_per_m_K": 11, "frequency_below_which_heat_is_carried_in_100_nm_grains_cm-1": {"50%": 111, "90%": 252}, "percent_of_heat_by_the_lowest_three_branches_in_100_nm_grains": 60, "lattice_thermal_diffusivity_mm2_per_s": 7.9, "isochoric_heat_capacity_MJ_per_m3_K": 2.74, "heat_carriers": {"median_free_path_nm": 100, "median_speed_km_per_s": 3.9, "median_lifetime_ps": 23, "percent_of_heat_capacity_that_carries_half_the_heat": 0.93}, "frequency_below_which_heat_is_carried_cm-1": {"50%": 80, "90%": 170}, "percent_of_heat_by_frequency_cm-1": {"0 to 50": 21, "50 to 100": 43, "100 to 150": 23, "150 to 200": 6, "200 to 250": 3, "250 to 300": 2, "over 300": 3}, "percent_of_heat_by_branch": {"1": 35, "2": 21, "3": 20, "4": 5, "5": 6, "6": 2, "7 to 54": 11}, "modes_that_carry_the_most_heat": [{"branch": 1, "at": "q = (1/9, 0, 0)", "equivalent_wavevectors": 4, "frequency_cm-1": 33, "speed_km_per_s": 4.0, "lifetime_ps": 170, "percent_of_heat": 5.1}, {"branch": 3, "at": "q = (0, 0, 1/5)", "equivalent_wavevectors": 2, "frequency_cm-1": 61, "speed_km_per_s": 8.2, "lifetime_ps": 91, "percent_of_heat": 5.0}, {"branch": 3, "at": "q = (1/9, 0, 1/5)", "equivalent_wavevectors": 8, "frequency_cm-1": 80, "speed_km_per_s": 7.3, "lifetime_ps": 30, "percent_of_heat": 4.9}, {"branch": 1, "at": "q = (1/9, 0, 1/5)", "equivalent_wavevectors": 8, "frequency_cm-1": 43, "speed_km_per_s": 3.9, "lifetime_ps": 60, "percent_of_heat": 2.8}, {"branch": 1, "at": "q = (0, 0, 1/5)", "equivalent_wavevectors": 2, "frequency_cm-1": 30, "speed_km_per_s": 4.1, "lifetime_ps": 200, "percent_of_heat": 2.8}, {"branch": 2, "at": "q = (0, 0, 1/5)", "equivalent_wavevectors": 2, "frequency_cm-1": 30, "speed_km_per_s": 4.1, "lifetime_ps": 200, "percent_of_heat": 2.8}, {"branch": 3, "at": "q = (1/9, 0, 0)", "equivalent_wavevectors": 4, "frequency_cm-1": 51, "speed_km_per_s": 6.2, "lifetime_ps": 36, "percent_of_heat": 2.6}, {"branch": 1, "at": "q = (1/9, 1/9, 1/5)", "equivalent_wavevectors": 8, "frequency_cm-1": 42, "speed_km_per_s": 3.5, "lifetime_ps": 77, "percent_of_heat": 2.6}], "heat_capacity_weighted_anharmonic_linewidth_percent_of_frequency": 0.94, "cubic_forces_at_classical_thermal_displacements_percent_of_harmonic": 14, "four_phonon_percent_of_heat_carrying_phonons_scattering": 3, "tunnelling_percent_of_conductivity": 1}, "ground_state": {"method": "r²SCAN", "program": "dft", "energy_above_hull_meV_per_atom": 40, "magnetic_order": "antiferromagnetic"}, "notes_on_the_results": {"notes": ["The conductivity would be 3% higher without four-phonon scattering, and unchanged in the relaxation-time approximation.", "Our own correction for the longest sound waves, which phono3py's mesh samples poorly, gives 15% of the conductivity.", "By the fitted force constants, the lowest optical mode at Γ is 106 cm⁻¹, moving the atoms mostly perpendicular to c, with 100% of its kinetic energy on O (38% on O2 and 36% on O3); and the lowest mode of the waves that double the cell, at Z, is 68 cm⁻¹, moving the atoms mostly perpendicular to c, with 40% of its kinetic energy on Sb, 31% on Ru and 23% on O. A mode can be low because its atoms are heavy, so these shares needn't show which atom is held most loosely.", "A separate calculation of its harmonic spectrum, by frozen waves, found no imaginary mode at its own wavevectors.", "The remaining notes are on the crystal's structure and ground state.", "Without a U, the gap in r²SCAN of a compound with moments on an open d shell can be several times too narrow."]}, "run_times": {"this_property": ["Drawing of randomly displaced supercells: 4 s on 4 vCPUs (AMD EPYC).", "r²SCAN single point, 44 runs (spin-polarised): from 38 s (108 atoms, 6 k-points) to 4.1 min (180 atoms, 12 k-points) on 16 vCPUs (AMD EPYC), summing to 60 min.", "PBEsol+U single point (36 atoms, 32 k-points, spin-polarised): 27 s on 4 vCPUs (AMD EPYC).", "PBEsol+U single point, 2 runs (36 atoms, spin-polarised): 20 s (100 k-points) and 26 s (128 k-points) on 16 vCPUs (AMD EPYC).", "PBEsol+U relaxation (36 atoms, 75 k-points, spin-polarised, 6 steps): 24 s on 16 vCPUs (AMD EPYC).", "PBEsol+U single point with band energies, 2 runs (36 atoms, 100 k-points, spin-polarised): 26 s (bands at 10 k-points) and 33 s (bands at 34 k-points) on 16 vCPUs (AMD EPYC).", "PBEsol+U DFPT permittivity and Born charges with their ground state (36 atoms, 100 k-points, further k-points of its own for the field's response, spin-polarised): 89 s on 16 vCPUs (AMD EPYC).", "phono3py and FourPhonon, phonon Boltzmann transport with three-phonon scattering and randomly sampled four-phonon processes, after a fit of force constants to given forces (18 atoms, 405 three-phonon q-points): 2.8 min on 16 vCPUs (Intel Xeon).", "Together these used 18 vCPU-hours."]}}